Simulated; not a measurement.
{"formula": "Na3CeU2N6", "space_group": "C2/m", "property": "altermagnetism and spin splitting", "method": {"name": "r²SCAN", "program": "dft", "known_error": "Its classing of a given order agreed with a second analysis for all 137 antiferromagnets in our tests, so it is as sure as the calculated order and structure."}, "notes": ["These values belong to the calculated collinear order, which may well not be the real one, and another order would have others.", "The values leave out spin–orbit coupling.", "The remaining notes are on the crystal's structure and ground state.", "A partly filled 5f shell has several states in r²SCAN, and a calculation can end in one that is up to 0.1 eV per atom above the lowest, with another gap and another ranking of the magnetic orders. In our tests against measurement, r²SCAN bound U₂N₃ too strongly, by 0.12 to 0.15 eV per atom, though it had UN's formation energy right.", "The moments on uranium are the spins alone, without the orbital moment, which opposes the spin and is usually as large or larger. The real moments on uranium, and their order, may be quite different, or they may vanish.", "r²SCAN puts the filled 5f levels of uranium too high and the empty ones too low, so the real gap may be much wider than r²SCAN's.", "The ground state's band edges weren't searched for again with spin–orbit coupling, so its gap with that may be too wide. The ground state's two gaps alone don't show whether spin–orbit coupling has inverted the bands.", "With spin–orbit coupling a gap in r²SCAN is usually too narrow, unless the bands are inverted, so it needn't be nearer the real one than the gap without.", "r²SCAN can choose the wrong magnetic order, or give one to a crystal that really has none."], "caution": "The crystal's structure or ground state is in some doubt; see the notes after the results.", "values": {"is_altermagnet": false, "largest_spin_moment_within_a_sphere_μB": 0.85}, "structure": {"cell": {"a": 15.113, "b": 3.541, "c": 6.938, "beta": 101.89}, "sites": [["Na", "2a", 0, 0, 0], ["Na", "4i", 0.3311, 0, 0.6643], ["Ce", "2c", 0, 0, 0.5], ["U", "4i", 0.3328, 0, 0.1673], ["N", "4i", 0.1591, 0, 0.6307], ["N", "4i", 0.1842, 0, 0.048], ["N", "4i", 0.4763, 0, 0.2672]], "relaxed_in": "r²SCAN", "starting_structure": "a calculated one from the Alexandria database"}, "ground_state": {"method": "r²SCAN", "program": "dft", "energy_above_hull_meV_per_atom": 4, "magnetic_order": "antiferromagnetic"}, "notes_on_the_results": {"notes": ["In the calculated order, spins are opposed in all of the U–U pairs at 3.52 Å. The real crystal's pattern can be another.", "It isn't an altermagnet, since a translation takes one spin's atoms to the other's, which makes the two spins' bands the same at every k-point. None of the orders that were searched is one.", "The remaining notes are on the crystal's structure and ground state.", "In its magnetic order, a distortion shifts atoms by up to 0.05 Å, which is averaged out in the structure that is given."]}}